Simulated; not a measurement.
{"formula": "Sr2MgIr4Sn3", "space_group": "P-4m2", "property": "orbital make-up of the electronic states", "method": {"name": "r²SCAN, with Löwdin's projections of the states", "program": "our DFT code", "known_error": "In our tests on 61 crystals, our DFT code and VASP agreed within 0.05 eV on a centre and 1 point on a share nine times in ten, but another choice of orbitals often changes a share by 10 to 60% of itself, and typically moves a centre by 0.1 eV, or by 0.3 for an early metal's d and 0.7 for a metal's p."}, "notes": ["Our DFT code projects the states on free atoms' orbitals, made orthogonal by Löwdin's method, and our own script averages over energy, so counts and shares are approximate.", "A shell's centre is the mean energy of the middle 80% of its filled states, over all its element's atoms, and its marks are the means around their 10% and 90% points. Its count includes its share of the bonds, so a formally empty shell has one too.", "Energies are from the Fermi level, and states are counted down to −12 eV, or −17 for Sn 5s and Sn 5p. A shell may have gaps between its marks, so its centre is a mean and needn't be a level. Weight in a distant band can pull a mark far out, and the centre too.", "Densities of states are of both spins, and are converged to about 5%, except beside narrow peaks and in dips. Those at the Fermi level are averaged over about 0.1 eV, so beside a steep edge they take in its tail.", "The rest of the states lies in shells that aren't named, such as most elements' outer s, or in no orbital, as between the atoms. Most metals' empty p shells aren't projected on, so their neighbours' counts and shares take in part of that weight.", "The empty d shell of Sr is projected on for the shares, and not for the counts.", "The d shell of Sr is wide enough to take in part of the neighbours' states, so its weight at the Fermi level can be too high.", "These states are calculated without spin–orbit coupling, which would split Ir 5d and Sn 5p."], "values": {"filled_shells": {"Ir 5d": {"electrons_per_atom": 8.4, "centre_eV": -2.33, "lower_mark_eV": -4.1, "upper_mark_eV": -1.2}, "Sn 5s": {"electrons_per_atom": 1.5, "centre_eV": -8.09, "lower_mark_eV": -9.3, "upper_mark_eV": -3.3}, "Sn 5p": {"electrons_per_atom": 2.9, "centre_eV": -3.47, "lower_mark_eV": -5.2, "upper_mark_eV": -0.9}}, "states_at_the_fermi_level_per_eV_per_atom": 0.38, "mean_states_per_eV_per_atom_in_ranges_from_the_fermi_level": {"−1.5 to 0 eV": 0.57, "−0.3 to 0 eV": 0.39, "0 to 0.3 eV": 0.39, "0 to 1.5 eV": 0.49}, "shares_at_the_fermi_level_percent": {"Ir 5d": 40, "Sn 5p": 24, "Sr 4d": 16, "Sn 5s": 5, "the rest": 16}, "states_at_the_fermi_level_per_eV_per_atom_of_its_element": {"Sr 4d": 0.3, "Ir 5d": 0.38, "Sn 5s": 0.058, "Sn 5p": 0.3}}, "structure": {"cell": {"a": 4.417, "c": 11.161}, "sites": [["Sr", "2g", 0, 0.5, 0.2528], ["Mg", "1a", 0, 0, 0], ["Ir", "1c", 0.5, 0.5, 0.5], ["Ir", "1d", 0, 0, 0.5], ["Ir", "2g", 0, 0.5, 0.8651], ["Sn", "1b", 0.5, 0.5, 0], ["Sn", "2g", 0, 0.5, 0.6279]], "relaxed_in": "r²SCAN", "starting_structure": "a calculated one from the Alexandria database"}, "ground_state": {"method": "r²SCAN", "program": "our DFT code", "energy_above_hull_meV_per_atom": 25, "magnetic_order": "none"}, "notes_on_the_results": {"notes": ["Within 1.5 eV of the Fermi level the density of states, per eV and atom and averaged over about 0.1 eV, is highest (1.31) at the lower end of that range. Within 1.5 eV of the Fermi level it is lowest (0.35) at −0.70 eV."]}, "run_times": {"this_property": ["Our DFT code, r²SCAN single point with density of states, 2 runs (10 atoms, 256 k-points, 1,350-point k-mesh for the density of states): 35 to 37 s each on 16 vCPUs (AMD EPYC).", "Of these, the runs added for the analysis of the shells (methods run: r²SCAN) used 9.9 vCPU-minutes.", "Of these, the runs added for the analysis of the Fermi level (methods run: r²SCAN) used 9.3 vCPU-minutes.", "A calculation may also rest on runs that weren't added for it."]}}